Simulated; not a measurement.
{"material": "Fm-3m ZrN(100) on P4₂/mnm IrO₂(110)", "family": "joints between two conductors", "design": {"substrate": "IrO2", "film": "ZrN", "fit": 1}, "method": "One abrupt interface between two stoichiometric slabs in vacuum, at 0 K, with the film strained to the substrate. Indices are on the axes of each space group's standard setting. Each crystal was relaxed beforehand in r²SCAN+rVV10 in VASP. The learned potential PET-MAD ranked its faces and endings, and with D3 chose the arrangement, and but for magnetic metals and some other magnets set the film's thinning and inner displacements and each slab's far face, which DFT holds as they are. r²SCAN+rVV10 in our DFT code (PAW, 480 eV, dipole correction) relaxed up to 6 Å on each side of the interface, and the same atoms of each slab alone, for up to three pairs of endings. The values are those of the pair with the highest work of separation less the cost of its two cuts, which is the potential's less what the bare slabs gain in DFT.", "check_against_measurements": {"summary": "The works were compared with published values for 30 pairs. The 6 pairs of solid elements, whose values rest on estimated surface energies, were 0.27 J/m² off (root mean square), but the 24 of a metal on a carbide, nitride or boride, mostly measured as liquid drops and then raised by 28% (the median by which the solid metals' calculated surface energies exceed their liquids' measured surface tensions), were 1.3 J/m² too high on average, and their differences hardly beat predicting none (1.15 against 1.26 J/m²). The work functions of 41 faces, nearly all of elements, were 0.31 eV off, and 0.11 eV too low on average. Works between other compounds, and the distance, are unchecked. About a fifth of the library was added after this comparison: most of its magnets, ordered alloys and semimetals, every crystal of over 24 atoms, and those with Pr, Nd or a noble gas.", "properties": {"work of separation": {"bar": "missed, with an error in a change of 1.18 J/m², against a bar of 0.45 and 1.44 for predicting no change", "least_change_taken_as_resolved": "1.45 J/m²"}, "contact potential": {"bar": "missed, with an error in a change of 0.41 eV, against a bar of 0.30 and 0.82 for predicting no change", "least_change_taken_as_resolved": "0.45 eV"}}}, "warnings": ["Nothing tests how far the two crystals would react in time, or whether this interface could be grown. Other faces, endings or oxygen contents can give very different values."], "substrate": {"formula": "IrO2", "space_group": "P4_2/mnm", "lattice_lengths_A": [4.47, 4.47, 3.159], "face": "(110)", "cells_in_the_ending": 1, "outer_planes_before_relaxing": "O, Ir₂O₂ at 1.2 Å, O at 2.4 Å", "on_the_relaxed_bare_face": "each element's outermost atom lies at a depth of 0.0 Å for O and 1.2 Å for Ir", "bare_work_function_eV": 6.03}, "film": {"formula": "ZrN", "space_group": "Fm-3m", "lattice_lengths_A": [4.58, 4.58, 4.58], "face": "(100)", "cells_in_the_ending": 1, "outer_planes_before_relaxing": "ZrN, ZrN at 2.3 Å", "on_the_relaxed_bare_face": "each element's outermost atom lies at a depth of 0.0 Å for N and 0.2 Å for Zr", "note": "The lattice lengths are the unstrained crystal's, and the bare levels the strained film's.", "bare_work_function_eV": 2.11}, "fit": "2 cells of ZrN(100) on 1 of IrO₂(110), with [011] along [001], in 20.0 Å² and 48 atoms; the film is strained by −2.4% and −2.5% in the plane and +0.9% along its normal", "values": {"work_of_separation_J_per_m2": 4.34, "shortest_distance_across_A": 2.11, "contact_potential_eV": -3.93}, "standard_errors": {}, "definitions": {"work_of_separation_J_per_m2": "The energy to part the interface into two relaxed slabs, with the film still strained.", "shortest_distance_across_A": "The shortest distance between an atom of the substrate and one of the film.", "contact_potential_eV": "The film's work function less the substrate's, on the bare faces that join."}, "search": ["the learned potential PET-MAD, with D3's dispersion, relaxed 32 placings, and has a work of separation of 3.98 J/m² for this one", "IrO₂ ends, before relaxing and in one cell of its face, in O, Ir₂O₂ at 1.2 Å, O at 2.4 Å", "ZrN ends, before relaxing and in one cell of its face, in ZrN, ZrN at 2.3 Å"], "other_endings": [], "bonding": "shortest distance across 2.11 Å (Zr–O, the film's atom first); contacts within 1.17 times their covalent radii and 0.7 Å of both atoms' shortest: Zr–O 20.0 per nm² at 2.11–2.39 Å, Zr–Ir 10.0 per nm² at 2.72–2.78 Å", "structure": {"cell_A": [[3.159, 0.0, 0.0], [0.0, 6.322, 0.0], [0.0, 0.0, 40.32]], "symbols": "O Ir Ir O O O O Ir Ir O O O O Ir Ir O O O O Ir Ir O O O Zr N Zr N Zr N Zr N Zr N Zr N Zr N Zr N Zr N Zr N Zr N Zr N", "substrate_atoms": 24, "positions_from_the_learned_potential_A": [[3.16, 0.02, 7.41], [3.16, 3.18, 8.65], [1.58, 0.02, 8.56], [1.58, 1.98, 8.53], [1.58, 4.38, 8.52], [3.16, 0.01, 9.81], [3.16, 3.14, 10.57], [0.0, 6.32, 11.76], [1.58, 3.16, 11.76], [1.58, 5.11, 11.75], [1.58, 1.21, 11.76], [0.0, 3.16, 12.98], [0.0, 0.0, 13.73], [0.0, 3.17, 14.93], [1.58, 6.32, 14.96], [1.58, 1.95, 14.96], [1.58, 4.37, 14.91], [0.0, 6.27, 16.15], [3.16, 3.27, 16.88], [3.16, 0.07, 18.46], [1.58, 3.16, 18.08], [1.58, 5.08, 18.8], [1.58, 1.21, 18.04], [0.0, 3.06, 19.33], [1.58, 3.23, 32.68], [0.0, 1.65, 32.91], [3.16, 4.8, 30.47], [1.58, 3.22, 30.51], [1.58, 3.23, 28.18], [0.0, 4.81, 28.18], [0.0, 4.81, 25.87], [1.58, 3.23, 25.87], [1.58, 3.24, 23.46], [0.0, 4.81, 23.55], [3.16, 4.83, 20.66], [1.58, 3.25, 21.37], [1.58, 0.06, 32.68], [0.0, 4.81, 32.91], [3.16, 1.64, 30.47], [1.58, 0.06, 30.51], [1.58, 0.06, 28.18], [0.0, 1.64, 28.18], [0.0, 1.64, 25.87], [1.58, 0.06, 25.87], [1.58, 0.06, 23.51], [3.16, 1.64, 23.48], [3.16, 1.62, 20.89], [1.58, 0.06, 21.34]], "relaxed_positions_A": [[3.16, 0.02, 7.41], [3.16, 3.18, 8.65], [1.58, 0.02, 8.56], [1.58, 1.98, 8.53], [1.58, 4.38, 8.52], [3.16, 0.01, 9.81], [3.16, 3.14, 10.57], [0.0, 6.32, 11.76], [1.58, 3.16, 11.76], [1.58, 5.11, 11.75], [1.58, 1.21, 11.76], [0.0, 3.16, 12.98], [0.0, 0.0, 13.73], [0.0, 3.15, 14.92], [1.58, 6.3, 14.94], [1.58, 1.94, 14.93], [1.58, 4.36, 14.9], [0.0, 6.25, 16.14], [3.16, 3.26, 16.85], [3.16, 0.13, 18.42], [1.58, 3.18, 18.04], [1.58, 5.15, 18.85], [1.58, 1.22, 17.85], [-0.0, 3.12, 19.28], [1.58, 3.25, 32.62], [0.0, 1.67, 32.85], [3.16, 4.83, 30.42], [1.58, 3.25, 30.45], [1.58, 3.25, 28.12], [-0.0, 4.83, 28.12], [-0.0, 4.83, 25.81], [1.58, 3.25, 25.81], [1.58, 3.26, 23.4], [-0.0, 4.84, 23.48], [3.16, 4.84, 20.61], [1.58, 3.27, 21.31], [1.58, 0.09, 32.62], [0.0, 4.83, 32.85], [3.16, 1.67, 30.42], [1.58, 0.09, 30.45], [1.58, 0.09, 28.12], [-0.0, 1.67, 28.12], [-0.0, 1.67, 25.81], [1.58, 0.09, 25.81], [1.58, 0.09, 23.43], [3.16, 1.67, 23.44], [3.16, 1.62, 20.76], [1.58, 0.1, 21.29]], "largest_force_eV_per_A": 0.074}, "run_times": ["structure search with the learned potential PET-MAD and D3 (48 atoms): 145 s on 16 vCPUs (AMD EPYC).", "r²SCAN+rVV10 relaxation of a slab in our DFT code, 3 runs (24 to 48 atoms): 38 to 307 s each on 16 vCPUs (Intel Xeon).", "r²SCAN+rVV10 single point of a slab in our DFT code, 3 runs (24 to 48 atoms): 15 to 134 s each on 16 vCPUs (AMD EPYC, Intel Xeon)."]}